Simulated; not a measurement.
{"formula": "Mn7SiO12", "space_group": "I4_1/acd", "property": "relaxed structure and ground state", "method": {"name": "r²SCAN+D4", "program": "dft", "in_general": "The crystal is relaxed with density functional theory in a plane-wave PAW code, using r²SCAN+D4, with spin. That is r²SCAN, a meta-GGA functional, with the D4 correction for dispersion forces. DFT starts from a learned potential's guess (PET-MAD or PET-OMat) where that lies near the starting structure, and from the starting structure too where the guess goes far. A few collinear magnetic orders are tried wherever a moment survives, and the relaxation keeps the starting symmetry unless such an order lowers it. All this is at 0 K, for perfectly ordered crystals, without zero-point energy, spin–orbit coupling or a Hubbard U. D4 adds an attraction between pairs of atoms, whose strength goes by their elements, their numbers of neighbours and their estimated charges, and a term for triples. For many elements the pairs' strength can change abruptly with the number of neighbours, which put steps of up to 40 meV per atom in the energies of their measured crystals as we scaled the cells. Such steps turned up with Be, Na, Mg, K, Ca, Cr, Mn, Fe, Co, Ni, Rb, Sr, Tc, Ru, Pd, In, Sn, Cs, Ba, Eu, Re, Os, Tl and Pb, though seldom with some of them. Smaller ones, of up to about 7 meV per atom, also turned up with some of the other elements, most often Mo and W."}, "notes": ["The dispersion term of r²SCAN+D4 can change abruptly with an atom's number of neighbours. As we scaled measured crystals' cells, this put steps of up to 36 meV per atom in the energies of some with Mn. We didn't check this crystal or its elements' references for such a step. One could make its cell and energy wrong."], "values": {"volume_Å3_per_atom": 10.36, "density_g_per_cm3": 4.85, "formation_energy_eV_per_atom": -2.299, "band_gap_eV": 0.4, "least_direct_gap_eV": 0.4, "magnetic_order": "ferromagnetic", "net_spin_moment_μB_per_formula_unit": 29.0, "largest_atomic_spin_moment_μB": 4.09}, "structure": {"origin_choice": 2, "cell": {"a": 9.427, "c": 18.648}, "sites": [["Mn", "8b", 0, 0.25, 0.125], ["Mn", "16c", 0, 0, 0], ["Mn", "16e", 0.0359, 0, 0.25], ["Mn", "16f", 0.2316, 0.4816, 0.125], ["Si", "8a", 0, 0.25, 0.375], ["O", "32g", 0.0774, 0.1335, 0.9253], ["O", "32g", 0.1019, 0.1023, 0.6946], ["O", "32g", 0.145, 0.0715, 0.0569]], "relaxed_in": "r²SCAN+D4", "starting_structure": "a measured one from the Crystallography Open Database", "before_relaxation": {"space_group": "I4_1/acd", "origin_choice": 2, "cell": {"a": 9.427, "c": 18.695}, "sites": [["Mn", "8b", 0, 0.25, 0.125], ["Mn", "16c", 0, 0, 0], ["Mn", "16e", 0.0337, 0, 0.25], ["Mn", "16f", 0.2326, 0.4826, 0.125], ["Si", "8a", 0, 0.25, 0.375], ["O", "32g", 0.078, 0.134, 0.9254], ["O", "32g", 0.105, 0.1003, 0.6961], ["O", "32g", 0.1452, 0.0734, 0.0568]]}}, "measured": ["Measured at an unlisted temperature: a = 9.427 Å and c = 18.695 Å (Miletich et al., Physics and Chemistry of Minerals, 1998; COD 9006542). The relaxed volume is 0.2% smaller. In the measured cell, the relaxed fractional coordinates put every atom within 0.05 Å of its measured place."], "notes_on_the_results": {"notes": ["Relaxed Mn₇SiO₁₂: space group I4_1/acd, 80 atoms in the primitive cell, 10.36 Å³ per atom, 4.85 g/cm³", "Neighbours: Mn1 has 8 O (4 at 2.13 and 4 at 2.51 Å). Mn2 has 6 O (2 at 1.86, 2 at 2.01 and 2 at 2.23 Å) [MnO₆ octahedron, uneven bonds, angles 81 to 99°]. Mn3 and Mn4 have 6 O (4 at 1.92 to 1.98 and 2 at 2.25 to 2.27 Å). Si has 4 O at 1.62 Å [SiO₄ tetrahedron]. O1 has 1 Si at 1.62 Å and 3 Mn (1 at 2.01, 1 at 2.25 and 1 at 2.27 Å). O2 has 4 Mn at 1.92 to 2.23 Å. O3 has 4 Mn (3 at 1.86 to 1.98 and 1 at 2.51 Å). The shortest Mn–Mn distance is 3.09 Å and Mn–Si 3.31 Å.", "Formation energy: −2.299 eV per atom, from antiferromagnetic δ-Mn (space group Im-3m, not its usual form), Si (space group Fd-3m) and O₂ molecules.", "Magnetism: ferromagnetic, with a net moment of 29.00 μB per formula unit (μ₀M = 1.631 T). The moments within atomic spheres, whose radii are about 0.4 of each atom's shortest bond and so grow with it, are Mn1 4.09, Mn2 3.26, Mn3 3.39, Mn4 3.37, O1 0.10, O2 0.05 μB.", "This is the lowest state found from 19 collinear starts. On the structure relaxed from parallel spins, rougher runs with fewer k-points give the states these energies in meV per Mn, by the share of pairs that are opposed: parallel, 0; 1/4 of Mn1–Mn4 at 3.09 Å, 1/4 of Mn2–Mn3 at 3.10 Å and 1/4 of Mn2–Mn4 at 3.45 Å, +10.7; all of Mn1–Mn4 at 3.09 Å, none of Mn2–Mn3 at 3.10 Å and none of Mn2–Mn4 at 3.45 Å, +14.6. With each relaxed and with the full k-points, the best other state lies 9.0 meV per Mn higher. The list leaves out further states, from +14.8 up. In the list, the state at +14.6 is a metal.", "Band gap (r²SCAN+D4): 0.40 eV, direct, at a point near k = (0.43, 0.43, 0). Both edges belong to the majority spin. Here k is in the reciprocal axes of the conventional cell."]}, "run_times": {"this_calculation": ["The learned potential PET-OMat, first guess at the structure, which DFT may not use (80 atoms): 14 s on 4 vCPUs (AMD EPYC).", "r²SCAN+D4 single point, 27 runs (spin-polarised): from 14 s (80 atoms, 16 k-points, light settings) to 13 min (160 atoms, 64 k-points) on 16 vCPUs, summing to 44 min.", "r²SCAN+D4 relaxation, 6 runs (spin-polarised): from 62 s (80 atoms, 3×3×3 k-mesh, 7 steps) to 9.4 min (160 atoms, 16 k-points, 6 steps) on 16 vCPUs, summing to 18 min.", "r²SCAN+D4 single point with band energies, 3 runs (80 atoms, 128 k-points, spin-polarised): from 2.6 min (bands at 41 k-points) to 3.6 min (bands at 14 k-points) on 16 vCPUs, summing to 9.3 min.", "Together these used 19 vCPU-hours."]}}